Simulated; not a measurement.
{"formula": "ScCrO4", "space_group": "C222_1", "property": "magnetic ordering temperature, exchange couplings and magnons", "method": {"name": "r²SCAN+U (U = 1 eV on Cr) fit to collinear orders' energies, with a classical Monte Carlo", "program": "The DFT code and UppASD 6.0.2", "known_error": "On oxides and fluorides with a U it was mostly too low, and came within a quarter of the measured ordering temperature for 7 of 9 in our first test but only 1 of 11 in a second, where it gave 0.1 to 2 times the measured one, and it was far too high for a ferromagnetic iodide."}, "notes": ["These values belong to the calculated collinear order, which may well not be the real one, and another order would have others.", "The couplings are from the energies of collinear orders, with the relaxed crystal held. 15 runs were made, in cells of up to 24 atoms. The k-meshes have 72 to 144 points.", "The Curie–Weiss temperature is much rougher than an ordering temperature, and can have the wrong sign where couplings compete.", "A coupling's neighbours are the number of such pairs that an atom of its first site has, on average.", "With the same couplings, quantum spins S would have mean-field and Curie–Weiss temperatures (S + 1)/S times as large as these classical ones.", "With a U the couplings and magnons may still be too strong. Classical spins order too low, which can hide that in the temperature.", "The remaining notes are on the crystal's structure and ground state.", "r²SCAN+U can choose the wrong magnetic order, or give one to a crystal that really has none.", "With a U, an order of the d orbitals can distort a crystal far more than it really does."], "caution": "Some of these results are doubtful; see the notes after them.", "values": {"curie_temperature_K": 32, "mean_field_temperature_K": 45, "curie_weiss_temperature_K": 45, "model_keeps_the_order": true, "magnon_bandwidth_meV": 46, "spin_wave_stiffness_meV_Å2": 73, "exchange_stiffness_pJ_per_m": 0.38, "mean_spins_with_what_they_induce_μB": {"Cr": 1.0}, "chief_couplings": [{"pair": "Cr–Cr", "distance_Å": 3.99, "neighbours": 2, "J_meV": 0.83}, {"pair": "Cr–Cr", "distance_Å": 4.69, "neighbours": 4, "J_meV": 2.25}, {"pair": "Cr–Cr", "distance_Å": 6.81, "neighbours": 2, "J_meV": 0.48}]}, "structure": {"cell": {"a": 5.645, "b": 8.278, "c": 6.522}, "sites": [["Sc", "4a", 0.0019, 0, 0], ["Cr", "4b", 0, 0.3612, 0.25], ["O", "8c", 0.0029, 0.2524, 0.0388], ["O", "8c", 0.2391, 0.0232, 0.7479]], "relaxed_in": "r²SCAN+U (U = 1 eV on Cr)", "starting_structure": "a calculated one from the Alexandria database"}, "ground_state": {"method": "r²SCAN+U", "program": "dft", "energy_above_hull_meV_per_atom": 85, "magnetic_order": "ferromagnetic", "kind_of_order_is_decided_in_this_method": false}, "notes_on_the_results": {"notes": ["They are fitted to E = −Σ J e·e over pairs of unit vectors, so a positive J favours parallel spins. There are 6 couplings, out to 6.8 Å, which take in those of longer bonds. Of the couplings, 3 are too small to tell from none, and taken as none. The fit misses the energies by 0.22 meV per spin, where those energies span 12 meV per spin. So large a misfit could hide weak couplings that matter, so the results are rough.", "All of one atom's couplings add up to: Cr +11.6 meV.", "In the model this order is stable against every small turn, so no spiral, canting or other order lies lower.", "The magnons are from linear spin-wave theory without anisotropy. Their stiffness is the geometric mean of three principal values that run from 44 to 120 meV Å².", "The remaining notes are on the crystal's structure and ground state.", "The crystal's structure is within 0.1 Å of space group Cmcm.", "The crystal's relaxation began in space group Cmcm with 12 atoms in the primitive cell, and didn't keep that symmetry.", "Another structure of this formula, one built by analogy with a form of ScVO₄, in space group I4_1/amd, lies 27 meV per atom below the crystal.", "The magnetic order is undecided, since the lowest states are too close to rank with confidence.", "The gap depends on the order: in r²SCAN+U and on the same k-points, another state, with opposed spins and no net moment, has a gap that is 0.21 eV wider.", "In our tests on oxides of tetravalent or pentavalent Cr, so narrow a gap in r²SCAN with a U was typically a quarter of HSE06's. So it may be several times too narrow, though the only one that we could set against measurement was too wide."]}, "run_times": {"this_property": ["r²SCAN+U single point, 2 runs (12 atoms, 144 k-points, spin-polarised): 19 to 32 s each on 4 vCPUs (AMD EPYC).", "r²SCAN+U single point, 13 runs (24 atoms, 72 k-points, spin-polarised): 12 to 25 s each on 16 vCPUs, summing to 4.1 min.", "UppASD, classical Heisenberg Monte Carlo temperature scan with the model's ground state and spin waves (2 spins and 8 couplings per cell, supercells of some thousands of spins): 15 s on 16 vCPUs (Intel Xeon).", "Together these used 74 vCPU-minutes."]}}